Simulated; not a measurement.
{"formula": "Ag2GaAlO4", "space_group": "I-4", "property": "orbital make-up of the electronic states", "method": {"name": "r²SCAN, with Löwdin's projections of the states", "program": "our DFT code", "known_error": "In our tests on 61 crystals, our DFT code and VASP agreed within 0.05 eV on a centre and 1 point on a share nine times in ten, but another choice of orbitals often changes a share by 10 to 60% of itself, and typically moves a centre by 0.1 eV, or by 0.3 for an early metal's d and 0.7 for a metal's p."}, "notes": ["Our DFT code projects the states on free atoms' orbitals, made orthogonal by Löwdin's method, and our own script averages over energy, so counts and shares are approximate.", "A shell's centre is the mean energy of the middle 80% of its filled states, over all its element's atoms, and its marks are the means around their 10% and 90% points. Its count includes its share of the bonds, so a formally empty shell has one too.", "What a shell has below the lowest energy that is counted, as in the 2s bands of N, O and F, is left out, so its count can be short.", "Energies are from the valence-band top, and states are counted down to −12 eV, or −17 for Ga 4s. A shell may have gaps between its marks, so its centre is a mean and needn't be a level. Weight in a distant band can pull a mark far out, and the centre too.", "The shares of the highest filled and the lowest empty state are means over any states that are degenerate with them. Those within 0.3 eV can differ, since a flatter band nearby can outweigh that state.", "The remaining notes are on the crystal's structure and ground state.", "r²SCAN puts Cu's and Ag's filled d levels too high, so such a compound's gap is typically 0.8 to 1.5 eV too narrow, and can close."], "caution": "Some of these results are doubtful; see the notes after them.", "structure": {"cell": {"a": 5.042, "c": 8.234}, "sites": [["Ag", "2a", 0, 0, 0], ["Ag", "2c", 0, 0.5, 0.25], ["Ga", "2b", 0, 0, 0.5], ["Al", "2d", 0, 0.5, 0.75], ["O", "8g", 0.1529, 0.2563, 0.6285]], "relaxed_in": "r²SCAN", "starting_structure": "a calculated one from the Alexandria database"}, "values": {"filled_shells": {"Ag 4d": {"electrons_per_atom": 9.9, "centre_eV": -1.74, "lower_mark_eV": -3.5, "upper_mark_eV": -0.5}, "Ga 4s": {"electrons_per_atom": 0.5, "centre_eV": -6.59, "lower_mark_eV": -6.9, "upper_mark_eV": -4.7}, "Ga 4p": {"electrons_per_atom": 0.8, "centre_eV": -4.39, "lower_mark_eV": -5.5, "upper_mark_eV": -2.0}, "Al 3p": {"electrons_per_atom": 0.7, "centre_eV": -4.06, "lower_mark_eV": -5.7, "upper_mark_eV": -1.5}, "O 2p": {"electrons_per_atom": 5.1, "centre_eV": -3.24, "lower_mark_eV": -5.6, "upper_mark_eV": -0.7}}, "shares_within_0.3_eV_of_the_valence_band_top_percent": {"Ag 4d": 56, "O 2p": 41, "Al 3p": 1, "Ga 4p": 1, "the rest": 2}, "shares_within_0.3_eV_of_the_conduction_band_bottom_percent": {"O 2p": 8, "Ga 4s": 6, "Ag 4d": 2, "the rest": 83}, "shares_of_the_highest_filled_state_percent": {"Ag 4d": 53, "O 2p": 44, "Al 3p": 1, "the rest": 1}, "shares_of_the_lowest_empty_state_percent": {"Ga 4s": 6, "O 2p": 3, "Ag 4d": 3, "the rest": 88}}, "ground_state": {"method": "r²SCAN", "program": "our DFT code", "energy_above_hull_meV_per_atom": 90, "magnetic_order": "none"}, "notes_on_the_results": {"notes": ["The rest of the states lies in shells that aren't named, such as most elements' outer s, or in no orbital, as between the atoms. At the conduction-band bottom it is so large that the named shells are a poor description. Most metals' empty p shells aren't projected on, so their neighbours' counts and shares take in part of that weight."]}, "run_times": {"this_property": ["Our DFT code, r²SCAN single point with density of states (8 atoms, 7×7×7 k-mesh, 14×14×14 k-mesh for the density of states): 11 s on 16 vCPUs (AMD EPYC)."]}}